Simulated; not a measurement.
{"material": "amorphous Sb₅₆Te₄₄", "nominal_atomic_percent": {"Sb": 56.0, "Te": 44.0}, "how_its_cells_were_made": "A learned potential (a NEP) cooled 6 melts of about 100 atoms (starting temperature 1200 K) at 0.7 to 6.3 K/ps, under 0.3 GPa, and another, PET-MAD, annealed them. VASP, in r²SCAN+rVV10 without spin, then relaxed each glass's atoms and volume at 0 K. The melts were cooled under a load, which was chosen to bring six trial glasses near their measured densities. So fast a quench leaves more disorder than a real glass has, and the composition may really crystallise or unmix.", "cell": "Number 6 of 6. One cell's values scatter about the glass's.", "atoms_in_the_cell": {"Sb": 56, "Te": 44}, "structure": {"method": "A learned potential's quench, last relaxed in r²SCAN+rVV10 by our DFT code.", "cubic_cell_side_angstrom": 15.102, "positions_angstrom": {"Sb": [[5.35, 14.44, 10.87], [7.67, 13.0, 6.74], [14.51, 6.04, 3.75], [11.22, 0.78, 0.37], [5.86, 3.61, 3.04], [13.1, 9.25, 1.04], [1.43, 10.07, 7.63], [9.24, 3.46, 8.64], [7.74, 5.43, 6.8], [11.11, 5.02, 1.2], [12.83, 3.89, 4.83], [9.78, 12.05, 11.44], [7.09, 14.98, 1.51], [13.04, 1.72, 8.34], [10.95, 10.87, 5.33], [2.57, 2.86, 12.01], [1.3, 11.83, 0.79], [14.44, 13.94, 1.08], [1.41, 4.04, 1.97], [6.97, 5.71, 14.46], [11.84, 14.99, 4.53], [3.09, 13.43, 2.4], [13.86, 1.6, 3.33], [2.83, 6.37, 8.63], [14.87, 3.37, 6.77], [13.03, 7.34, 5.87], [0.79, 1.05, 5.37], [11.83, 10.92, 9.71], [6.75, 9.35, 7.43], [9.18, 1.09, 11.78], [10.13, 3.19, 14.24], [3.76, 10.18, 4.78], [0.22, 12.32, 10.99], [12.6, 12.44, 3.43], [3.91, 10.98, 12.46], [3.53, 9.87, 0.03], [12.55, 12.79, 14.26], [10.64, 8.26, 9.44], [0.25, 8.93, 10.06], [0.09, 10.52, 3.11], [6.24, 12.61, 13.05], [0.75, 4.8, 13.17], [4.74, 13.03, 6.43], [7.65, 10.14, 15.03], [14.0, 14.8, 11.89], [6.44, 1.74, 7.71], [7.94, 7.36, 3.25], [14.26, 3.03, 14.86], [11.04, 11.39, 1.23], [13.19, 6.48, 14.9], [1.49, 12.88, 8.4], [2.59, 5.88, 0.03], [13.53, 4.93, 10.94], [8.2, 8.31, 11.18], [6.39, 3.97, 10.69], [7.8, 0.52, 5.49]], "Te": [[2.35, 13.33, 12.57], [0.83, 0.77, 14.62], [12.15, 6.98, 12.32], [9.3, 7.18, 0.61], [9.13, 14.44, 14.09], [5.94, 8.38, 13.62], [5.16, 11.51, 2.61], [9.41, 8.38, 6.92], [8.0, 14.53, 9.71], [6.2, 7.27, 9.28], [1.98, 4.85, 4.56], [1.55, 12.47, 4.71], [11.6, 7.98, 3.46], [3.71, 2.66, 1.23], [2.06, 8.45, 3.37], [15.03, 6.54, 8.46], [2.5, 7.57, 11.17], [3.16, 3.63, 9.31], [0.43, 1.5, 10.28], [8.82, 4.8, 4.18], [4.85, 14.38, 14.94], [5.51, 7.83, 5.37], [8.35, 11.64, 4.34], [13.93, 10.46, 13.51], [9.94, 9.86, 13.34], [9.93, 1.15, 2.83], [3.94, 0.39, 7.54], [6.19, 1.63, 12.42], [8.64, 5.19, 11.98], [5.31, 3.97, 6.35], [4.16, 11.6, 8.85], [10.98, 12.62, 7.6], [7.35, 2.7, 0.66], [11.78, 4.79, 8.62], [1.28, 8.28, 14.39], [4.6, 5.13, 12.56], [14.14, 14.48, 6.88], [5.44, 0.5, 3.85], [11.6, 14.65, 10.45], [10.46, 1.62, 6.85], [12.47, 2.7, 12.56], [13.88, 9.98, 6.45], [5.53, 6.38, 2.04], [7.41, 10.94, 10.31]]}}, "density": {"method": "The volume that VASP's r²SCAN+rVV10 gave after the learned potential's quench.", "known_error": "It was about 4% under the measured density in 32 chalcogenide glasses and films.", "g_per_cm3": 5.99}, "thermal_conductivity": {"method": "Calculated by the harmonic theory of Allen and Feldman, in r²SCAN+rVV10 without spin, by our plane-wave PAW DFT code. That relaxed the cell's atoms again at its volume, to 0.003 eV/Å, and found its force constants by perturbation theory, at 300 eV and Γ. They were interpolated to 4×4×4 wavevectors, with the long-ranged forces of the Born charges. A mode's diffusivity sums its couplings to the others by the heat flux, and we gave that sum's delta function a Gaussian's standard deviation of 0.27 meV, which is four spacings of the lower half of the modes. The modes have Bose–Einstein statistics, and the structure is frozen at every temperature. Anharmonicity, the long free paths of sound waves, any electrons' heat and a film's interfaces are left out.", "known_error": "It usually reads low, and it failed its check on changes. For about 35 chalcogenide glasses and films at room temperature, it gave a median of about 0.75 of the measured value, and 0.6 to 1.15 for eight in ten. Most bulk selenides read about 0.7, as did Ge₂Sb₂Te₅, the best-measured film, while one laboratory's films and two Te-rich glasses mostly read high. It followed the changes among bulk Ge–Ga–Se glasses, but among like tellurides it did worse than assuming none. Other temperatures are unchecked, and many such glasses soften or crystallise below 600 K.", "at_300_k_w_per_m_k": 0.163, "along_x_y_and_z_at_300_k_w_per_m_k": [0.159, 0.162, 0.169], "by_temperature_w_per_m_k": {"100 K": 0.152, "150 K": 0.159, "200 K": 0.161, "250 K": 0.162, "300 K": 0.163, "400 K": 0.164, "500 K": 0.164, "600 K": 0.164}}, "dielectric_response": {"method": "Perturbation theory in r²SCAN+rVV10 by our DFT code, on one shifted k-point, with the ions' part from the harmonic modes at Γ. One soft mode can dominate that part in a cell.", "known_error": "These weren't checked against measurements, and defect levels in a quenched cell's gap can inflate them. In 99 chalcogenide cells the electronic constant was a median 6% above that of a method in VASP, and the static one 9%. In this cell, the program warned that the k-points may be too few for this response.", "electronic_dielectric_constant": 30.4, "static_dielectric_constant": 62.1, "mean_born_charges_e": {"Sb": 1.92, "Te": -2.44}}, "notes_on_the_results": {"remarks": ["5 of the 6 melts showed Bragg peaks at first, and ended amorphous only when cooled again, faster."]}, "run_times": ["r²SCAN+rVV10 relaxation, perturbation theory with a field and Allen–Feldman sums in our DFT code (100 atoms): 3,062 s on 16 vCPUs (AMD EPYC)."]}